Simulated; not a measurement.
{"formula": "Sr(SCN)2", "space_group": "C2/c", "property": "point defect", "of": {"defect": "S on N's site"}, "method": {"name": "HSE06 supercell at one k-point, with the atoms held where r²SCAN left them after a search in PBEsol, and corrected for its size", "program": "VASP 6.6.1, with our DFT code for the band gap and the permittivities, and pydefect 0.10.1 for the correction"}, "notes": ["Charges from +1 to −3 were calculated, in a supercell of 56 atoms whose images lie 10.5 Å apart. There, at one mean-value k-point, away from Γ, VASP relaxed 17 defect structures with PBEsol, and then, with r²SCAN, the best at each charge that the defect held. A relaxation stops, often at its first step in the second functional, once it is predicted to gain under 4 meV more in the first or 8 meV in the second, and that gain is counted. One that runs out of steps may have up to 50 meV left. The size correction (after Kumagai and Oba) uses a static permittivity of 5.4 to 6.9 by axis.", "Only the nearest neighbours are listed, so longer bonds may be left out.", "The remaining notes are on the crystal's structure and ground state.", "The gap in r²SCAN is typically 20 to 30% too narrow, by our tests."], "caution": "Some of these results are doubtful; see the notes after them.", "values": {"host_band_gap_eV": 5.01, "stable_charges": [1, 0, -1, -2, -3], "transition_levels": [{"charges": "+1/0", "above_valence_band_eV": 2.34, "below_conduction_band_eV": 2.67}, {"charges": "0/-1", "above_valence_band_eV": 3.31, "below_conduction_band_eV": 1.7}, {"charges": "-1/-2", "above_valence_band_eV": 3.44, "below_conduction_band_eV": 1.57}, {"charges": "-2/-3", "above_valence_band_eV": 4.97, "below_conduction_band_eV": 0.04}]}, "structure": {"cell": {"a": 10.012, "b": 6.613, "c": 8.127, "beta": 90.42}, "sites": [["Sr", "4e", 0, 0.095, 0.25], ["C", "8f", 0.1182, 0.3594, 0.8957], ["N", "8f", 0.0592, 0.2187, 0.9467], ["S", "8f", 0.2012, 0.4502, 0.3228]], "relaxed_in": "r²SCAN", "starting_structure": "a measured one from the Crystallography Open Database"}, "ground_state": {"method": "r²SCAN", "program": "our DFT code", "energy_above_hull_meV_per_atom": 144, "magnetic_order": "none"}, "notes_on_the_results": {"notes": ["VASP then ran HSE06 on five of the defect's structures and on the perfect cell, with the atoms held. Those are the states that were stable in r²SCAN or might become so, and the hybrid hasn't tested any other charge. The valence-band top is the perfect cell's highest level, moved by r²SCAN's step from its k-point to the true top, and the gap of 5.0 eV is HSE06's by our DFT code.", "As the Fermi level rises through the gap, the defect's charge goes from +1 to 0, then −1, then −2, then −3. (+1/0) lies 2.34 eV above the valence-band top and 2.67 eV below the conduction-band bottom. (0/−1) lies 3.31 eV above the valence-band top and 1.70 eV below the conduction-band bottom. (−1/−2) lies 3.44 eV above the valence-band top and 1.57 eV below the conduction-band bottom. (−2/−3) lies 4.97 eV above the valence-band top and 0.04 eV below the conduction-band bottom.", "Counting from the valence-band top, the study from r²SCAN's energies, in the same gap, has (+1/0) at 2.31 eV; (0/−1) at 3.29 eV; (−1/−2) at 3.43 eV; (−2/−3) at 4.90 eV.", "At a charge of +1, it has 1 C at 1.54 Å, where N had 1 C at 1.18 Å, and lies 0.4 Å off the site, and one S atom has moved 0.7 Å away from the defect's site. At a charge of 0, with one unpaired electron and 63% of the atoms' spin on one C, it has 1 C at 1.61 Å, where N had 1 C at 1.18 Å, and lies 0.7 Å off the site. At a charge of −1, it has 1 C at 1.70 Å, where N had 1 C at 1.18 Å, and lies 1.0 Å off the site. At a charge of −2, with one unpaired electron and 71% of the atoms' spin on one C and one N, it has 1 C at 1.73 Å, where N had 1 C at 1.18 Å, and 2 C atoms have moved 0.9 to 1.2 Å off their sites. At a charge of −3, it has 1 C at 1.77 Å, where N had 1 C at 1.18 Å, and 2 C atoms have moved 1.0 to 1.2 Å off their sites.", "At a charge of −1, HSE06 leaves a force of 0.9 eV/Å, net of any in the perfect cell, on an atom, so that state might gain up to some tenths of an eV by relaxing.", "That near the conduction-band bottom, and at so high a charge, (−2/−3) may not lie in the gap at all, given the error of the correction for the cell's size.", "The charge −1 is stable by only 0.06 eV, which is within this method's error, so it may not be stable at all. In the study in r²SCAN, the last electron at a charge of −3 is bound hardly more deeply, if at all, than one that traps itself in the perfect crystal, which gains 0.92 eV with its self-interaction avoided. So it may belong or pass to the host, and that charge may not be stable. HSE06 often makes so wide a gap too narrow, by a few tenths of an eV or, in the widest, by over 2 eV, so levels may lie further from one edge or both than is given, and one just inside the true gap may be missed."], "on_the_method": {"known_error": "This sort of defect wasn't checked systematically, but donors' levels deeper than 0.1 eV were 0.3 eV from measured ones on average, and anion vacancies' 0.5 eV."}}, "run_times": {"this_property": ["Our DFT code, r²SCAN single point (14 atoms, 45 k-points): 9 s on 4 vCPUs (AMD EPYC).", "Our DFT code, HSE06 single point with band energies (14 atoms, 24 k-points, bands at 8 k-points): 95 s on 16 vCPUs (AMD EPYC).", "Our DFT code, r²SCAN single point with band energies (14 atoms, 75 k-points, bands at 4 k-points): 10 s on 4 vCPUs (AMD EPYC).", "Our DFT code, r²SCAN DFPT Γ-point phonons, permittivity and Born charges with their ground state (14 atoms, 45 k-points, further k-points of its own for the field's response): 19 s on 16 vCPUs (AMD EPYC).", "pydefect, finite-size charge corrections, 22 runs: 1 to 3 s each on 4 vCPUs, summing to 45 s.", "Its runs, timed or not, include those on the perfect crystal, and the semilocal search for the defect's structures."]}}